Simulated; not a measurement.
{"formula": "Ag6GaAl", "space_group": "R-3", "property": "relaxed structure and formation energy", "method": {"name": "r²SCAN", "program": "dft", "known_error": "On alloys and other crystals with few anions or none in our tests, it missed measured formation enthalpies by 0.05 eV per atom and volumes by 1.5% on average. Its competing phases and elements may have used any of our builds. Put on one zero, their energies agreed within 0.13 meV per atom in nine of ten, but about one magnetic run in fifty ended in another state."}, "notes": ["A learned potential took the relaxation's first steps, and DFT finished it. No distortion of lower symmetry was looked for, except any that an order of spins or orbitals brings, so the crystal may be unstable against one.", "The hull is built from a list of measured and predicted phases of these elements, in the same method. Most of those were relaxed by a learned potential and then loosely by DFT, which in a few left the potential's cell as it was.", "In our tests the cohesive energies of 22 transition metals missed by 0.4 eV per atom on average, and a compound carries its elements' errors in proportion.", "The states at the Fermi level are averaged over about 0.1 eV.", "The formation energy is relative to fcc Ag, α-Ga and fcc Al.", "Our list of phases has no other structure of this formula, so none was compared."], "values": {"formation_energy_eV_per_atom": 0.036, "energy_above_hull_meV_per_atom": 79, "cohesive_energy_eV_per_atom": 2.92, "band_gap_eV": 0.0, "states_at_fermi_level_per_eV_per_atom": 0.25, "unenhanced_sommerfeld_coefficient_mJ_per_K2_per_mol_of_atoms": 0.59, "density_g_per_cm3": 8.81, "volume_Å3_per_atom": 17.53, "magnetic_order": "none", "dimensions_of_bonding": 3, "is_polar": false, "nearest_neighbours_Å": {"Ag–Al": 2.71, "Ag–Ga": 2.71}, "neighbours": {"Ag": "2 Al at 2.71 and 3.14 Å, 2 Ga at 2.71 and 3.15 Å and 8 Ag at 2.71 to 2.98 Å", "Ga": "12 Ag (6 at 2.71 and 6 at 3.15 Å) [distorted icosahedron]", "Al": "12 Ag (6 at 2.71 and 6 at 3.14 Å) [distorted icosahedron]"}, "lowest_mixture_of_other_formulas": [{"formula": "Ag4Al", "space_group": "P2_13", "share_of_atoms": 0.625, "formation_energy_eV_per_atom": -0.062, "structure_is_by_analogy": true}, {"formula": "Ag3Ga", "space_group": "R3", "share_of_atoms": 0.333, "formation_energy_eV_per_atom": -0.014, "structure_is_by_analogy": true}, {"formula": "Ga", "share_of_atoms": 0.042}], "energy_above_that_mixture_meV_per_atom": 79}, "structure": {"cell": {"a": 7.498, "c": 8.643}, "sites": [["Ag", "18f", 0.0007, 0.3059, 0.2508], ["Ga", "3a", 0, 0, 0], ["Al", "3b", 0, 0, 0.5]], "relaxed_in": "r²SCAN", "before_relaxation": {"source": "a calculated one from the Alexandria database", "space_group": "R-3", "cell": {"a": 7.584, "c": 8.708}, "sites": [["Ag", "18f", 0.0013, 0.3057, 0.2504], ["Ga", "3a", 0, 0, 0], ["Al", "3b", 0, 0, 0.5]]}}, "notes_on_the_results": {"notes": ["No lower state came from starting with parallel spins."]}, "run_times": {"relaxation_and_ground_state": ["The learned potential PET-MAD, first guess at the structure, which DFT may not use (8 atoms): 15 s on 4 vCPUs (AMD EPYC).", "r²SCAN single point, 5 runs (8 atoms): from 9 s (250 k-points, light settings) to 43 s (648 k-points) on 4 vCPUs (Intel Xeon), summing to 2.0 min.", "r²SCAN relaxation (8 atoms, 275 k-points, 7 steps): 9 s on 16 vCPUs (Intel Xeon).", "r²SCAN single point with band energies (8 atoms, 324 k-points, bands at 266 k-points): 15 s on 16 vCPUs (Intel Xeon).", "Together these used 15 vCPU-minutes."]}}